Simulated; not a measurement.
{"material": "amorphous Al₀.₆Y₀.₄O₁.₂₉N₀.₁₄ on GaN", "family": "amorphous insulators on GaN and silicon carbide", "design": {"channel": "GaN", "host": "Al", "guest": "Y", "share": 0.4, "nitrogen": 0.1}, "what": "one periodic stack of amorphous Al₀.₆Y₀.₄O₁.₂₉N₀.₁₄ and GaN(0001), with two interfaces", "formula": "Al30Ga120Y20H18N128O72", "method": "Quenched from the melt with the learned potential PET-MAD, and partly relaxed in r²SCAN with the channel's inner planes held. The barriers use this stack's line-up, HSE06 edges for the channel, and dielectric-dependent PBE0 edges for the vibrating glass. The channel is two mirrored halves, whose backs are capped with hydrogen and face each other across a gap.", "check_against_measurements": {"summary": "Barriers for holes were compared with 18 photoemission values from three groups, mostly of simple oxides on GaN. A change of insulator within one group's values was 0.63 eV off, against 1.03 eV for predicting no change, but among the metal oxides alone it was hardly better than predicting no change. Barriers for electrons failed the same check (1.6 eV off, no better than no change), and oxynitrides, the interface's own dipole and the other properties are unchecked.", "properties": {"barrier for holes": {"bar": "missed, with an error in a change of 0.63 eV, where 0.5 was allowed and predicting no change gives 1.03", "least_change_taken_as_resolved": "0.65 eV"}}, "failed": {"barrier for electrons": "an error in a change of 1.63 eV, against a bar of 0.50 and 1.60 for predicting no change"}}, "known_limit": "Against 12 measured cases on GaN and SiC, ten of this method's conduction edges were within about 0.8 eV, as often high as low. MgO's was about 3 eV too low, and that of an oxide of Al and Ti 1.5 eV too high. So a change in the barrier for electrons between insulators was no better than predicting none.", "caveats": ["By our own rule, a cell is partly crystallised if its cations' strongest Bragg peak is over half a perfect crystal's. Glassy ones have 0.15 to 0.4 of it, and some lie between.", "The hybrid's gaps of these glasses can miss those of real films by about 2 eV either way. Silica's is 9.9 eV against a measured 8.9 (Afanas'ev and Stesmans, 2000), and MgO's barriers on GaN are 2.3 eV for holes and 0.1 for electrons, against a measured 1.2 and 2.8 (Supardan and colleagues, 2019)."], "against_photoemission": "This very pair wasn't compared. In the check's Al₂O₃ on GaN, the insulator's conduction edge over the channel's valence edge is 0.13 eV above the median of 3 series of measurements (whose values span 0.8 eV), and the barrier for holes is within 0.1 eV of the median of 2 series of measurements (whose values span 0.8 eV). In the check's Al₀.₆₄Ti₀.₃₆O₁.₆₈ on GaN, the insulator's conduction edge over the channel's valence edge is 1.55 eV above one group's measured value, and the barrier for holes is 0.66 eV above one group's measured value. Nitrogen moves the valence edge, and this design may miss by another amount.", "quench_ps": 13.8, "partly_crystallised": false, "strongest_bragg_peak_of_the_cations": 0.461, "barriers_ev": {"electrons": 1.298, "holes": 1.268}, "r2scan_gap_at_one_k_point_ev": 1.809, "largest_force_left_ev_angstrom": 0.05, "structure_from_learned_potential": {"lattice_angstrom": [[9.567, 5.524, 0.0], [-9.567, 5.524, 0.0], [0.0, 0.0, 46.823]], "sites_fractional": [["Ga", 0.9932, 0.4904, 0.6011], ["Ga", 0.1649, 0.8316, 0.5996], ["Ga", 0.9977, 0.9997, 0.6002], ["Ga", 0.1711, 0.3323, 0.5981], ["Ga", 0.3293, 0.6611, 0.598], ["Ga", 0.3346, 0.164, 0.6009], ["Ga", 0.5017, 0.4992, 0.598], ["Ga", 0.6713, 0.8343, 0.5984], ["Ga", 0.4974, 0.9926, 0.6022], ["Ga", 0.663, 0.3323, 0.6016], ["Ga", 0.837, 0.6676, 0.596], ["Ga", 0.8337, 0.1649, 0.5985], ["N", 0.1603, 0.6614, 0.5863], ["N", 0.3342, 0.9967, 0.5869], ["N", 0.168, 0.1631, 0.5864], ["N", 0.3351, 0.4994, 0.5844], ["N", 0.4986, 0.8293, 0.5862], ["N", 0.4983, 0.3301, 0.5853], ["N", 0.6679, 0.6665, 0.585], ["N", 0.8347, 0.0007, 0.5844], ["N", 0.6625, 0.1626, 0.5875], ["N", 0.8317, 0.4942, 0.5852], ["N", 0.0043, 0.838, 0.5848], ["N", 0.0017, 0.3317, 0.5854], ["Ga", 0.165, 0.6656, 0.5442], ["Ga", 0.3339, 0.9998, 0.5447], ["Ga", 0.1671, 0.1657, 0.5443], ["Ga", 0.3337, 0.4999, 0.5432], ["Ga", 0.4999, 0.8335, 0.5442], ["Ga", 0.5, 0.3324, 0.5441], ["Ga", 0.6664, 0.6667, 0.5434], ["Ga", 0.834, 0.0003, 0.5434], ["Ga", 0.6655, 0.1661, 0.5449], ["Ga", 0.8331, 0.498, 0.5439], ["Ga", 0.0014, 0.8349, 0.5435], ["Ga", 0.0003, 0.3337, 0.5439], ["N", 0.0, 0.5, 0.5301], ["N", 0.1667, 0.8333, 0.5301], ["N", 0.0, 0.0, 0.5301], ["N", 0.1667, 0.3333, 0.5301], ["N", 0.3333, 0.6667, 0.5301], ["N", 0.3333, 0.1667, 0.5301], ["N", 0.5, 0.5, 0.5301], ["N", 0.6667, 0.8333, 0.5301], ["N", 0.5, 0.0, 0.5301], ["N", 0.6667, 0.3333, 0.5301], ["N", 0.8333, 0.6667, 0.5301], ["N", 0.8333, 0.1667, 0.5301], ["Ga", 0.0, 0.5, 0.4883], ["Ga", 0.1667, 0.8333, 0.4883], ["Ga", 0.0, 0.0, 0.4883], ["Ga", 0.1667, 0.3333, 0.4883], ["Ga", 0.3333, 0.6667, 0.4883], ["Ga", 0.3333, 0.1667, 0.4883], ["Ga", 0.5, 0.5, 0.4883], ["Ga", 0.6667, 0.8333, 0.4883], ["Ga", 0.5, 0.0, 0.4883], ["Ga", 0.6667, 0.3333, 0.4883], ["Ga", 0.8333, 0.6667, 0.4883], ["Ga", 0.8333, 0.1667, 0.4883], ["N", 0.1667, 0.6667, 0.4746], ["N", 0.3333, 1.0, 0.4746], ["N", 0.1667, 0.1667, 0.4746], ["N", 0.3333, 0.5, 0.4746], ["N", 0.5, 0.8333, 0.4746], ["N", 0.5, 0.3333, 0.4746], ["N", 0.6667, 0.6667, 0.4746], ["N", 0.8333, 1.0, 0.4746], ["N", 0.6667, 0.1667, 0.4746], ["N", 0.8333, 0.5, 0.4746], ["N", 0.0, 0.8333, 0.4746], ["N", 1.0, 0.3333, 0.4746], ["Ga", 0.1667, 0.6667, 0.4328], ["Ga", 0.3333, 1.0, 0.4328], ["Ga", 0.1667, 0.1667, 0.4328], ["Ga", 0.3333, 0.5, 0.4328], ["Ga", 0.5, 0.8333, 0.4328], ["Ga", 0.5, 0.3333, 0.4328], ["Ga", 0.6667, 0.6667, 0.4328], ["Ga", 0.8333, 1.0, 0.4328], ["Ga", 0.6667, 0.1667, 0.4328], ["Ga", 0.8333, 0.5, 0.4328], ["Ga", 0.0, 0.8333, 0.4328], ["Ga", 1.0, 0.3333, 0.4328], ["N", 0.0, 0.5, 0.4192], ["N", 0.1667, 0.8333, 0.4192], ["N", 0.0, 0.0, 0.4192], ["N", 0.1667, 0.3333, 0.4192], ["N", 0.3333, 0.6667, 0.4192], ["N", 0.3333, 0.1667, 0.4192], ["N", 0.5, 0.5, 0.4192], ["N", 0.6667, 0.8333, 0.4192], ["N", 0.5, 0.0, 0.4192], ["N", 0.6667, 0.3333, 0.4192], ["N", 0.8333, 0.6667, 0.4192], ["N", 0.8333, 0.1667, 0.4192], ["Ga", 0.0, 0.5, 0.3774], ["Ga", 0.1667, 0.8333, 0.3774], ["Ga", 0.0, 0.0, 0.3774], ["Ga", 0.1667, 0.3333, 0.3774], ["Ga", 0.3333, 0.6667, 0.3774], ["Ga", 0.3333, 0.1667, 0.3774], ["Ga", 0.5, 0.5, 0.3774], ["Ga", 0.6667, 0.8333, 0.3774], ["Ga", 0.5, 0.0, 0.3774], ["Ga", 0.6667, 0.3333, 0.3774], ["Ga", 0.8333, 0.6667, 0.3774], ["Ga", 0.8333, 0.1667, 0.3774], ["N", 0.1667, 0.6667, 0.3637], ["N", 0.3333, 1.0, 0.3637], ["N", 0.1667, 0.1667, 0.3637], ["N", 0.3333, 0.5, 0.3637], ["N", 0.5, 0.8333, 0.3637], ["N", 0.5, 0.3333, 0.3637], ["N", 0.6667, 0.6667, 0.3637], ["N", 0.8333, 1.0, 0.3637], ["N", 0.6667, 0.1667, 0.3637], ["N", 0.8333, 0.5, 0.3637], ["N", 0.0, 0.8333, 0.3637], ["N", 1.0, 0.3333, 0.3637], ["H", 0.3333, 1.0, 0.3419], ["H", 0.1667, 0.1667, 0.3419], ["H", 0.3333, 0.5, 0.3419], ["H", 0.5, 0.8333, 0.3419], ["H", 0.6667, 0.6667, 0.3419], ["H", 0.6667, 0.1667, 0.3419], ["H", 0.8333, 0.5, 0.3419], ["H", 0.0, 0.8333, 0.3419], ["H", 1.0, 0.3333, 0.3419], ["Ga", 0.0012, 0.4977, 0.9988], ["Ga", 0.1697, 0.8401, 0.9996], ["Ga", 0.0039, 0.0039, 0.9999], ["Ga", 0.1688, 0.3318, 0.002], ["Ga", 0.332, 0.6618, 0.9986], ["Ga", 0.335, 0.1669, 0.0035], ["Ga", 0.5028, 0.5014, 0.0018], ["Ga", 0.6642, 0.8329, 0.0003], ["Ga", 0.4994, 0.0035, 0.9979], ["Ga", 0.6719, 0.3354, 0.0018], ["Ga", 0.8404, 0.6663, 0.9997], ["Ga", 0.8378, 0.1661, 0.9995], ["N", 0.1682, 0.668, 0.0119], ["N", 0.3365, 0.0004, 0.0147], ["N", 0.1674, 0.1662, 0.015], ["N", 0.3352, 0.5003, 0.0141], ["N", 0.4963, 0.8327, 0.0123], ["N", 0.5048, 0.3364, 0.015], ["N", 0.6709, 0.6678, 0.013], ["N", 0.8332, 0.9985, 0.0134], ["N", 0.6694, 0.1653, 0.0127], ["N", 0.838, 0.5009, 0.0142], ["N", 0.0024, 0.8371, 0.0138], ["N", 0.0024, 0.3336, 0.0139], ["Ga", 0.1669, 0.6668, 0.0545], ["Ga", 0.3339, 0.9991, 0.0558], ["Ga", 0.166, 0.166, 0.0563], ["Ga", 0.3336, 0.5006, 0.0558], ["Ga", 0.4991, 0.8335, 0.0547], ["Ga", 0.501, 0.334, 0.0563], ["Ga", 0.668, 0.6672, 0.0552], ["Ga", 0.8335, 0.0, 0.0552], ["Ga", 0.6668, 0.1656, 0.055], ["Ga", 0.8344, 0.5006, 0.0556], ["Ga", 0.0006, 0.8342, 0.0553], ["Ga", 0.9999, 0.3337, 0.0555], ["N", 0.0, 0.5, 0.0691], ["N", 0.1667, 0.8333, 0.0691], ["N", 0.0, 0.0, 0.0691], ["N", 0.1667, 0.3333, 0.0691], ["N", 0.3333, 0.6667, 0.0691], ["N", 0.3333, 0.1667, 0.0691], ["N", 0.5, 0.5, 0.0691], ["N", 0.6667, 0.8333, 0.0691], ["N", 0.5, 0.0, 0.0691], ["N", 0.6667, 0.3333, 0.0691], ["N", 0.8333, 0.6667, 0.0691], ["N", 0.8333, 0.1667, 0.0691], ["Ga", 0.0, 0.5, 0.1109], ["Ga", 0.1667, 0.8333, 0.1109], ["Ga", 0.0, 0.0, 0.1109], ["Ga", 0.1667, 0.3333, 0.1109], ["Ga", 0.3333, 0.6667, 0.1109], ["Ga", 0.3333, 0.1667, 0.1109], ["Ga", 0.5, 0.5, 0.1109], ["Ga", 0.6667, 0.8333, 0.1109], ["Ga", 0.5, 0.0, 0.1109], ["Ga", 0.6667, 0.3333, 0.1109], ["Ga", 0.8333, 0.6667, 0.1109], ["Ga", 0.8333, 0.1667, 0.1109], ["N", 0.1667, 0.6667, 0.1246], ["N", 0.3333, 1.0, 0.1246], ["N", 0.1667, 0.1667, 0.1246], ["N", 0.3333, 0.5, 0.1246], ["N", 0.5, 0.8333, 0.1246], ["N", 0.5, 0.3333, 0.1246], ["N", 0.6667, 0.6667, 0.1246], ["N", 0.8333, 1.0, 0.1246], ["N", 0.6667, 0.1667, 0.1246], ["N", 0.8333, 0.5, 0.1246], ["N", 0.0, 0.8333, 0.1246], ["N", 1.0, 0.3333, 0.1246], ["Ga", 0.1667, 0.6667, 0.1664], ["Ga", 0.3333, 1.0, 0.1664], ["Ga", 0.1667, 0.1667, 0.1664], ["Ga", 0.3333, 0.5, 0.1664], ["Ga", 0.5, 0.8333, 0.1664], ["Ga", 0.5, 0.3333, 0.1664], ["Ga", 0.6667, 0.6667, 0.1664], ["Ga", 0.8333, 1.0, 0.1664], ["Ga", 0.6667, 0.1667, 0.1664], ["Ga", 0.8333, 0.5, 0.1664], ["Ga", 0.0, 0.8333, 0.1664], ["Ga", 1.0, 0.3333, 0.1664], ["N", 0.0, 0.5, 0.1801], ["N", 0.1667, 0.8333, 0.1801], ["N", 0.0, 0.0, 0.1801], ["N", 0.1667, 0.3333, 0.1801], ["N", 0.3333, 0.6667, 0.1801], ["N", 0.3333, 0.1667, 0.1801], ["N", 0.5, 0.5, 0.1801], ["N", 0.6667, 0.8333, 0.1801], ["N", 0.5, 0.0, 0.1801], ["N", 0.6667, 0.3333, 0.1801], ["N", 0.8333, 0.6667, 0.1801], ["N", 0.8333, 0.1667, 0.1801], ["Ga", 0.0, 0.5, 0.2219], ["Ga", 0.1667, 0.8333, 0.2219], ["Ga", 0.0, 0.0, 0.2219], ["Ga", 0.1667, 0.3333, 0.2219], ["Ga", 0.3333, 0.6667, 0.2219], ["Ga", 0.3333, 0.1667, 0.2219], ["Ga", 0.5, 0.5, 0.2219], ["Ga", 0.6667, 0.8333, 0.2219], ["Ga", 0.5, 0.0, 0.2219], ["Ga", 0.6667, 0.3333, 0.2219], ["Ga", 0.8333, 0.6667, 0.2219], ["Ga", 0.8333, 0.1667, 0.2219], ["N", 0.1667, 0.6667, 0.2355], ["N", 0.3333, 1.0, 0.2355], ["N", 0.1667, 0.1667, 0.2355], ["N", 0.3333, 0.5, 0.2355], ["N", 0.5, 0.8333, 0.2355], ["N", 0.5, 0.3333, 0.2355], ["N", 0.6667, 0.6667, 0.2355], ["N", 0.8333, 1.0, 0.2355], ["N", 0.6667, 0.1667, 0.2355], ["N", 0.8333, 0.5, 0.2355], ["N", 0.0, 0.8333, 0.2355], ["N", 1.0, 0.3333, 0.2355], ["H", 0.3333, 1.0, 0.2573], ["H", 0.1667, 0.1667, 0.2573], ["H", 0.3333, 0.5, 0.2573], ["H", 0.5, 0.8333, 0.2573], ["H", 0.6667, 0.6667, 0.2573], ["H", 0.6667, 0.1667, 0.2573], ["H", 0.8333, 0.5, 0.2573], ["H", 0.0, 0.8333, 0.2573], ["H", 1.0, 0.3333, 0.2573], ["N", 0.9865, 0.4822, 0.645], ["Y", 0.775, 0.03, 0.8686], ["N", 0.6627, 0.3551, 0.6419], ["Al", 0.0296, 0.8103, 0.7676], ["O", 0.9367, 0.7722, 0.9043], ["O", 0.2217, 0.6392, 0.8074], ["O", 0.5906, 0.4275, 0.7337], ["O", 0.1546, 0.3386, 0.7953], ["Y", 0.4851, 0.8334, 0.9358], ["O", 0.4873, 0.3806, 0.7896], ["O", 0.4101, 0.0649, 0.8755], ["O", 0.8749, 0.2614, 0.7798], ["Al", 0.4885, 0.4156, 0.8932], ["O", 0.6985, 0.3089, 0.8418], ["Y", 0.0303, 0.5176, 0.7796], ["Y", 0.8974, 0.3862, 0.8638], ["O", 0.1678, 0.0216, 0.6906], ["Y", 0.6197, 0.5957, 0.696], ["O", 0.3575, 0.1656, 0.6404], ["O", 0.0531, 0.2912, 0.9128], ["O", 0.6704, 0.8938, 0.8288], ["O", 0.4746, 0.6799, 0.677], ["O", 0.5217, 0.2082, 0.6888], ["O", 0.8803, 0.9876, 0.9064], ["O", 0.556, 0.9054, 0.8912], ["Al", 0.4389, 0.2963, 0.7556], ["O", 0.154, 0.6892, 0.6877], ["Al", 0.8561, 0.6399, 0.8201], ["O", 0.9917, 0.4929, 0.9596], ["O", 0.1966, 0.4575, 0.6839], ["O", 0.3232, 0.8001, 0.8503], ["Al", 0.6103, 0.273, 0.7223], ["O", 0.4882, 0.0022, 0.9581], ["O", 0.1785, 0.3256, 0.9619], ["O", 0.4749, 0.2848, 0.9162], ["O", 0.4458, 0.3041, 0.8601], ["N", 0.8218, 0.5932, 0.6874], ["Al", 0.3626, 0.6941, 0.7793], ["Al", 0.3995, 0.8983, 0.8807], ["O", 0.8659, 0.7999, 0.7644], ["Al", 0.9923, 0.9403, 0.889], ["O", 0.4796, 0.4724, 0.9613], ["O", 0.9141, 0.2221, 0.8386], ["Al", 0.1547, 0.6524, 0.651], ["Y", 0.7515, 0.9032, 0.78], ["Y", 0.815, 0.3153, 0.9336], ["O", 0.8542, 0.1759, 0.638], ["Y", 0.046, 0.6782, 0.9352], ["O", 0.8653, 0.6734, 0.6341], ["Al", 0.0416, 0.3383, 0.6573], ["Y", 0.3362, 0.3645, 0.8226], ["O", 0.6631, 0.3417, 0.962], ["Al", 0.8481, 0.0186, 0.6601], ["O", 0.0473, 0.2772, 0.7365], ["Al", 0.1968, 0.3772, 0.7568], ["O", 0.3385, 0.6285, 0.9581], ["O", 0.1692, 0.8173, 0.6401], ["Y", 0.3361, 0.9961, 0.6749], ["Al", 0.9759, 0.2151, 0.805], ["O", 0.9791, 0.1853, 0.6801], ["O", 0.7099, 0.6677, 0.8171], ["Al", 0.3426, 0.5004, 0.6576], ["O", 0.6523, 0.5616, 0.8921], ["Al", 0.5569, 0.8548, 0.6592], ["Y", 0.6687, 0.2734, 0.7945], ["Al", 0.0289, 0.9693, 0.823], ["O", 0.2105, 0.0655, 0.8321], ["Al", 0.8253, 0.606, 0.8873], ["O", 0.4825, 0.4853, 0.6372], ["O", 0.1545, 0.4942, 0.8662], ["Y", 0.3193, 0.0314, 0.9311], ["Al", 0.728, 0.9096, 0.7127], ["O", 0.9374, 0.9382, 0.8546], ["Al", 0.1821, 0.3734, 0.8872], ["O", 0.0012, 0.0292, 0.96], ["O", 0.4063, 0.3891, 0.6831], ["O", 0.8914, 0.6005, 0.8537], ["O", 0.6895, 0.8646, 0.6371], ["Y", 0.1787, 0.2257, 0.6993], ["Al", 0.3747, 0.9748, 0.7496], ["O", 0.7818, 0.0289, 0.7425], ["O", 0.8708, 0.6832, 0.9609], ["Y", 0.707, 0.1911, 0.6705], ["O", 0.6346, 0.7397, 0.7303], ["O", 0.4144, 0.5856, 0.8393], ["Al", 0.8679, 0.2141, 0.7394], ["O", 0.9602, 0.0485, 0.8], ["O", 0.3709, 0.9007, 0.7163], ["N", 0.6733, 0.9868, 0.6848], ["O", 0.2899, 0.2963, 0.7442], ["O", 0.3583, 0.1815, 0.965], ["Y", 0.2923, 0.9168, 0.8123], ["Al", 0.823, 0.517, 0.6515], ["Y", 0.9829, 0.8362, 0.6681], ["O", 0.3014, 0.6392, 0.6378], ["O", 0.3494, 0.4521, 0.9077], ["O", 0.8689, 0.1829, 0.9602], ["O", 0.8405, 0.8867, 0.689], ["Al", 0.5284, 0.1983, 0.8517], ["O", 0.2102, 0.9383, 0.7675], ["Al", 0.5802, 0.7136, 0.8245], ["O", 0.2952, 0.8292, 0.912], ["Y", 0.9549, 0.5416, 0.71], ["Y", 0.3198, 0.6753, 0.7102], ["O", 0.9742, 0.9905, 0.6392], ["Y", 0.8284, 0.834, 0.9407], ["Al", 0.3277, 0.4698, 0.9461], ["O", 0.7776, 0.2121, 0.8918], ["O", 0.1715, 0.0419, 0.8968], ["O", 0.1856, 0.3511, 0.6373], ["O", 0.0194, 0.8087, 0.8089], ["Al", 0.506, 0.3308, 0.9518], ["O", 0.0254, 0.665, 0.7501], ["N", 0.8218, 0.5093, 0.7922], ["Al", 0.4867, 0.3256, 0.6557], ["O", 0.2068, 0.2676, 0.8626], ["O", 0.8871, 0.5042, 0.9053], ["Al", 0.0194, 0.1889, 0.9441], ["O", 0.4915, 0.9643, 0.6429], ["Y", 0.6766, 0.5855, 0.77], ["Al", 0.2673, 0.1418, 0.8671], ["O", 0.4061, 0.8717, 0.7761], ["N", 0.2503, 0.5633, 0.7529], ["O", 0.1742, 0.8645, 0.9607], ["N", 0.4988, 0.1681, 0.7531], ["O", 0.5241, 0.6985, 0.7877], ["O", 0.6509, 0.8255, 0.9606], ["N", 0.7916, 0.3027, 0.7184], ["Al", 0.2732, 0.6254, 0.8431], ["O", 0.4787, 0.1122, 0.8187]]}, "structure_after_r2scan": {"lattice_angstrom": [[9.567, 5.524, 0.0], [-9.567, 5.524, 0.0], [0.0, 0.0, 46.823]], "sites_fractional": [["Ga", 0.9911, 0.4912, 0.601], ["Ga", 0.1633, 0.8327, 0.5998], ["Ga", 0.9956, 0.0006, 0.6001], ["Ga", 0.1688, 0.333, 0.5978], ["Ga", 0.3272, 0.6621, 0.5979], ["Ga", 0.3332, 0.165, 0.6007], ["Ga", 0.499, 0.5, 0.5978], ["Ga", 0.6694, 0.8355, 0.5982], ["Ga", 0.4956, 0.9935, 0.6019], ["Ga", 0.6612, 0.3344, 0.6015], ["Ga", 0.8356, 0.6687, 0.5962], ["Ga", 0.8317, 0.1657, 0.5985], ["N", 0.1586, 0.6626, 0.5863], ["N", 0.3326, 0.9974, 0.5869], ["N", 0.1664, 0.1641, 0.5864], ["N", 0.3328, 0.5005, 0.5842], ["N", 0.4966, 0.83, 0.5861], ["N", 0.4966, 0.3314, 0.5852], ["N", 0.6664, 0.6674, 0.5851], ["N", 0.8331, 0.0019, 0.5843], ["N", 0.661, 0.164, 0.5875], ["N", 0.8306, 0.4958, 0.5852], ["N", 0.0028, 0.8389, 0.585], ["N", 0.9997, 0.3325, 0.5854], ["Ga", 0.1646, 0.6658, 0.5443], ["Ga", 0.3337, 0.9999, 0.5447], ["Ga", 0.1669, 0.1658, 0.5444], ["Ga", 0.3335, 0.5002, 0.5432], ["Ga", 0.4997, 0.8336, 0.5442], ["Ga", 0.4999, 0.3326, 0.544], ["Ga", 0.6664, 0.6668, 0.5435], ["Ga", 0.834, 0.0006, 0.5434], ["Ga", 0.6652, 0.1663, 0.545], ["Ga", 0.833, 0.4983, 0.5439], ["Ga", 0.0013, 0.8351, 0.5437], ["Ga", 0.0, 0.3338, 0.5439], ["N", 0.0, 0.5, 0.5301], ["N", 0.1667, 0.8333, 0.5301], ["N", 0.0, 0.0, 0.5301], ["N", 0.1667, 0.3333, 0.5301], ["N", 0.3333, 0.6667, 0.5301], ["N", 0.3333, 0.1667, 0.5301], ["N", 0.5, 0.5, 0.5301], ["N", 0.6667, 0.8333, 0.5301], ["N", 0.5, 0.0, 0.5301], ["N", 0.6667, 0.3333, 0.5301], ["N", 0.8333, 0.6667, 0.5301], ["N", 0.8333, 0.1667, 0.5301], ["Ga", 0.0, 0.5, 0.4883], ["Ga", 0.1667, 0.8333, 0.4883], ["Ga", 0.0, 0.0, 0.4883], ["Ga", 0.1667, 0.3333, 0.4883], ["Ga", 0.3333, 0.6667, 0.4883], ["Ga", 0.3333, 0.1667, 0.4883], ["Ga", 0.5, 0.5, 0.4883], ["Ga", 0.6667, 0.8333, 0.4883], ["Ga", 0.5, 0.0, 0.4883], ["Ga", 0.6667, 0.3333, 0.4883], ["Ga", 0.8333, 0.6667, 0.4883], ["Ga", 0.8333, 0.1667, 0.4883], ["N", 0.1667, 0.6667, 0.4746], ["N", 0.3333, 1.0, 0.4746], ["N", 0.1667, 0.1667, 0.4746], ["N", 0.3333, 0.5, 0.4746], ["N", 0.5, 0.8333, 0.4746], ["N", 0.5, 0.3333, 0.4746], ["N", 0.6667, 0.6667, 0.4746], ["N", 0.8333, 1.0, 0.4746], ["N", 0.6667, 0.1667, 0.4746], ["N", 0.8333, 0.5, 0.4746], ["N", 0.0, 0.8333, 0.4746], ["N", 1.0, 0.3333, 0.4746], ["Ga", 0.1667, 0.6667, 0.4328], ["Ga", 0.3333, 1.0, 0.4328], ["Ga", 0.1667, 0.1667, 0.4328], ["Ga", 0.3333, 0.5, 0.4328], ["Ga", 0.5, 0.8333, 0.4328], ["Ga", 0.5, 0.3333, 0.4328], ["Ga", 0.6667, 0.6667, 0.4328], ["Ga", 0.8333, 1.0, 0.4328], ["Ga", 0.6667, 0.1667, 0.4328], ["Ga", 0.8333, 0.5, 0.4328], ["Ga", 0.0, 0.8333, 0.4328], ["Ga", 1.0, 0.3333, 0.4328], ["N", 0.0, 0.5, 0.4192], ["N", 0.1667, 0.8333, 0.4192], ["N", 0.0, 0.0, 0.4192], ["N", 0.1667, 0.3333, 0.4192], ["N", 0.3333, 0.6667, 0.4192], ["N", 0.3333, 0.1667, 0.4192], ["N", 0.5, 0.5, 0.4192], ["N", 0.6667, 0.8333, 0.4192], ["N", 0.5, 0.0, 0.4192], ["N", 0.6667, 0.3333, 0.4192], ["N", 0.8333, 0.6667, 0.4192], ["N", 0.8333, 0.1667, 0.4192], ["Ga", 0.0, 0.5, 0.3774], ["Ga", 0.1667, 0.8333, 0.3774], ["Ga", 0.0, 0.0, 0.3774], ["Ga", 0.1667, 0.3333, 0.3774], ["Ga", 0.3333, 0.6667, 0.3774], ["Ga", 0.3333, 0.1667, 0.3774], ["Ga", 0.5, 0.5, 0.3774], ["Ga", 0.6667, 0.8333, 0.3774], ["Ga", 0.5, 0.0, 0.3774], ["Ga", 0.6667, 0.3333, 0.3774], ["Ga", 0.8333, 0.6667, 0.3774], ["Ga", 0.8333, 0.1667, 0.3774], ["N", 0.1667, 0.6667, 0.3637], ["N", 0.3333, 1.0, 0.3637], ["N", 0.1667, 0.1667, 0.3637], ["N", 0.3333, 0.5, 0.3637], ["N", 0.5, 0.8333, 0.3637], ["N", 0.5, 0.3333, 0.3637], ["N", 0.6667, 0.6667, 0.3637], ["N", 0.8333, 1.0, 0.3637], ["N", 0.6667, 0.1667, 0.3637], ["N", 0.8333, 0.5, 0.3637], ["N", 0.0, 0.8333, 0.3637], ["N", 1.0, 0.3333, 0.3637], ["H", 0.3333, 1.0, 0.3419], ["H", 0.1667, 0.1667, 0.3419], ["H", 0.3333, 0.5, 0.3419], ["H", 0.5, 0.8333, 0.3419], ["H", 0.6667, 0.6667, 0.3419], ["H", 0.6667, 0.1667, 0.3419], ["H", 0.8333, 0.5, 0.3419], ["H", 0.0, 0.8333, 0.3419], ["H", 1.0, 0.3333, 0.3419], ["Ga", 0.0009, 0.4984, 0.9985], ["Ga", 0.1689, 0.8405, 0.9993], ["Ga", 0.004, 0.005, 0.9998], ["Ga", 0.1688, 0.3331, 0.0019], ["Ga", 0.3319, 0.6625, 0.9984], ["Ga", 0.3342, 0.1669, 0.0031], ["Ga", 0.5024, 0.5016, 0.0016], ["Ga", 0.6636, 0.8334, 0.0001], ["Ga", 0.4985, 0.0036, 0.9977], ["Ga", 0.6712, 0.3357, 0.0016], ["Ga", 0.8402, 0.6668, 0.9996], ["Ga", 0.8372, 0.1669, 0.9996], ["N", 0.1682, 0.6687, 0.0118], ["N", 0.3359, 0.0008, 0.0145], ["N", 0.1675, 0.1673, 0.0149], ["N", 0.3355, 0.5012, 0.0141], ["N", 0.4961, 0.8333, 0.0123], ["N", 0.5041, 0.3365, 0.0149], ["N", 0.6703, 0.6682, 0.0129], ["N", 0.833, 0.999, 0.0134], ["N", 0.6688, 0.1657, 0.0127], ["N", 0.8375, 0.5012, 0.0141], ["N", 0.0022, 0.8381, 0.0138], ["N", 0.0025, 0.3344, 0.0139], ["Ga", 0.1668, 0.6669, 0.0544], ["Ga", 0.3338, 0.9992, 0.0557], ["Ga", 0.1661, 0.1662, 0.0562], ["Ga", 0.3335, 0.5006, 0.0558], ["Ga", 0.4989, 0.8335, 0.0546], ["Ga", 0.5009, 0.334, 0.0562], ["Ga", 0.6679, 0.6672, 0.0551], ["Ga", 0.8335, 0.0, 0.0552], ["Ga", 0.6666, 0.1657, 0.0549], ["Ga", 0.8344, 0.5006, 0.0555], ["Ga", 0.0005, 0.8343, 0.0552], ["Ga", 0.9999, 0.3339, 0.0554], ["N", 0.0, 0.5, 0.0691], ["N", 0.1667, 0.8333, 0.0691], ["N", 0.0, 0.0, 0.0691], ["N", 0.1667, 0.3333, 0.0691], ["N", 0.3333, 0.6667, 0.0691], ["N", 0.3333, 0.1667, 0.0691], ["N", 0.5, 0.5, 0.0691], ["N", 0.6667, 0.8333, 0.0691], ["N", 0.5, 0.0, 0.0691], ["N", 0.6667, 0.3333, 0.0691], ["N", 0.8333, 0.6667, 0.0691], ["N", 0.8333, 0.1667, 0.0691], ["Ga", 0.0, 0.5, 0.1109], ["Ga", 0.1667, 0.8333, 0.1109], ["Ga", 0.0, 0.0, 0.1109], ["Ga", 0.1667, 0.3333, 0.1109], ["Ga", 0.3333, 0.6667, 0.1109], ["Ga", 0.3333, 0.1667, 0.1109], ["Ga", 0.5, 0.5, 0.1109], ["Ga", 0.6667, 0.8333, 0.1109], ["Ga", 0.5, 0.0, 0.1109], ["Ga", 0.6667, 0.3333, 0.1109], ["Ga", 0.8333, 0.6667, 0.1109], ["Ga", 0.8333, 0.1667, 0.1109], ["N", 0.1667, 0.6667, 0.1246], ["N", 0.3333, 1.0, 0.1246], ["N", 0.1667, 0.1667, 0.1246], ["N", 0.3333, 0.5, 0.1246], ["N", 0.5, 0.8333, 0.1246], ["N", 0.5, 0.3333, 0.1246], ["N", 0.6667, 0.6667, 0.1246], ["N", 0.8333, 1.0, 0.1246], ["N", 0.6667, 0.1667, 0.1246], ["N", 0.8333, 0.5, 0.1246], ["N", 0.0, 0.8333, 0.1246], ["N", 1.0, 0.3333, 0.1246], ["Ga", 0.1667, 0.6667, 0.1664], ["Ga", 0.3333, 1.0, 0.1664], ["Ga", 0.1667, 0.1667, 0.1664], ["Ga", 0.3333, 0.5, 0.1664], ["Ga", 0.5, 0.8333, 0.1664], ["Ga", 0.5, 0.3333, 0.1664], ["Ga", 0.6667, 0.6667, 0.1664], ["Ga", 0.8333, 1.0, 0.1664], ["Ga", 0.6667, 0.1667, 0.1664], ["Ga", 0.8333, 0.5, 0.1664], ["Ga", 0.0, 0.8333, 0.1664], ["Ga", 1.0, 0.3333, 0.1664], ["N", 0.0, 0.5, 0.1801], ["N", 0.1667, 0.8333, 0.1801], ["N", 0.0, 0.0, 0.1801], ["N", 0.1667, 0.3333, 0.1801], ["N", 0.3333, 0.6667, 0.1801], ["N", 0.3333, 0.1667, 0.1801], ["N", 0.5, 0.5, 0.1801], ["N", 0.6667, 0.8333, 0.1801], ["N", 0.5, 0.0, 0.1801], ["N", 0.6667, 0.3333, 0.1801], ["N", 0.8333, 0.6667, 0.1801], ["N", 0.8333, 0.1667, 0.1801], ["Ga", 0.0, 0.5, 0.2219], ["Ga", 0.1667, 0.8333, 0.2219], ["Ga", 0.0, 0.0, 0.2219], ["Ga", 0.1667, 0.3333, 0.2219], ["Ga", 0.3333, 0.6667, 0.2219], ["Ga", 0.3333, 0.1667, 0.2219], ["Ga", 0.5, 0.5, 0.2219], ["Ga", 0.6667, 0.8333, 0.2219], ["Ga", 0.5, 0.0, 0.2219], ["Ga", 0.6667, 0.3333, 0.2219], ["Ga", 0.8333, 0.6667, 0.2219], ["Ga", 0.8333, 0.1667, 0.2219], ["N", 0.1667, 0.6667, 0.2355], ["N", 0.3333, 1.0, 0.2355], ["N", 0.1667, 0.1667, 0.2355], ["N", 0.3333, 0.5, 0.2355], ["N", 0.5, 0.8333, 0.2355], ["N", 0.5, 0.3333, 0.2355], ["N", 0.6667, 0.6667, 0.2355], ["N", 0.8333, 1.0, 0.2355], ["N", 0.6667, 0.1667, 0.2355], ["N", 0.8333, 0.5, 0.2355], ["N", 0.0, 0.8333, 0.2355], ["N", 1.0, 0.3333, 0.2355], ["H", 0.3333, 1.0, 0.2573], ["H", 0.1667, 0.1667, 0.2573], ["H", 0.3333, 0.5, 0.2573], ["H", 0.5, 0.8333, 0.2573], ["H", 0.6667, 0.6667, 0.2573], ["H", 0.6667, 0.1667, 0.2573], ["H", 0.8333, 0.5, 0.2573], ["H", 0.0, 0.8333, 0.2573], ["H", 1.0, 0.3333, 0.2573], ["N", 0.9834, 0.4828, 0.6448], ["Y", 0.7681, 0.0274, 0.8683], ["N", 0.6597, 0.3584, 0.6419], ["Al", 0.0225, 0.8056, 0.7683], ["O", 0.9325, 0.7704, 0.9043], ["O", 0.2165, 0.6365, 0.8076], ["O", 0.5843, 0.4259, 0.7344], ["O", 0.1461, 0.3365, 0.7954], ["Y", 0.4843, 0.834, 0.9353], ["O", 0.4796, 0.3766, 0.7901], ["O", 0.403, 0.0617, 0.8763], ["O", 0.8652, 0.2556, 0.7802], ["Al", 0.4831, 0.4132, 0.8928], ["O", 0.6899, 0.3076, 0.8426], ["Y", 0.0229, 0.5123, 0.7804], ["Y", 0.8895, 0.3836, 0.8637], ["O", 0.1638, 0.0246, 0.6902], ["Y", 0.6161, 0.5963, 0.6964], ["O", 0.3565, 0.1675, 0.64], ["O", 0.0476, 0.2874, 0.9128], ["O", 0.6645, 0.8921, 0.8287], ["O", 0.4718, 0.6812, 0.6766], ["O", 0.5182, 0.2085, 0.6891], ["O", 0.8695, 0.98, 0.9059], ["O", 0.5495, 0.9034, 0.8909], ["Al", 0.4314, 0.2933, 0.7561], ["O", 0.1504, 0.6863, 0.6881], ["Al", 0.8495, 0.6361, 0.8206], ["O", 0.9911, 0.4938, 0.9594], ["O", 0.1939, 0.4569, 0.6838], ["O", 0.3143, 0.7973, 0.8507], ["Al", 0.6045, 0.2716, 0.7229], ["O", 0.4851, 0.0007, 0.9581], ["O", 0.1778, 0.3283, 0.9619], ["O", 0.4727, 0.2843, 0.9159], ["O", 0.4366, 0.3001, 0.8602], ["N", 0.8195, 0.5935, 0.6879], ["Al", 0.3574, 0.6915, 0.7795], ["Al", 0.3922, 0.8954, 0.8808], ["O", 0.8584, 0.7943, 0.7644], ["Al", 0.9846, 0.937, 0.8887], ["O", 0.478, 0.4714, 0.9611], ["O", 0.9063, 0.2197, 0.8386], ["Al", 0.1517, 0.6532, 0.6514], ["Y", 0.7443, 0.8998, 0.7793], ["Y", 0.8122, 0.3143, 0.9332], ["O", 0.8517, 0.1773, 0.638], ["Y", 0.0442, 0.678, 0.9347], ["O", 0.8633, 0.6742, 0.6343], ["Al", 0.0379, 0.3388, 0.6574], ["Y", 0.3288, 0.3639, 0.8226], ["O", 0.6601, 0.3395, 0.9619], ["Al", 0.8442, 0.0197, 0.6599], ["O", 0.0413, 0.2808, 0.7367], ["Al", 0.1912, 0.3769, 0.757], ["O", 0.3391, 0.6294, 0.958], ["O", 0.1661, 0.8178, 0.6403], ["Y", 0.333, 0.9989, 0.6749], ["Al", 0.9678, 0.2108, 0.805], ["O", 0.9757, 0.1865, 0.6802], ["O", 0.7029, 0.6627, 0.818], ["Al", 0.3384, 0.5021, 0.6573], ["O", 0.6465, 0.5593, 0.8915], ["Al", 0.5535, 0.8569, 0.659], ["Y", 0.6597, 0.2705, 0.7952], ["Al", 0.0223, 0.9666, 0.8228], ["O", 0.2036, 0.063, 0.8319], ["Al", 0.8201, 0.6044, 0.8875], ["O", 0.4753, 0.4841, 0.6368], ["O", 0.1472, 0.4922, 0.8665], ["Y", 0.3151, 0.0303, 0.9306], ["Al", 0.7218, 0.91, 0.7125], ["O", 0.9313, 0.9354, 0.8543], ["Al", 0.1757, 0.3715, 0.8871], ["O", 0.0014, 0.0324, 0.96], ["O", 0.4048, 0.3909, 0.6832], ["O", 0.8869, 0.5983, 0.8541], ["O", 0.6857, 0.8677, 0.6367], ["Y", 0.1757, 0.2288, 0.6996], ["Al", 0.3676, 0.972, 0.7499], ["O", 0.7779, 0.0286, 0.7423], ["O", 0.8693, 0.6837, 0.9609], ["Y", 0.7035, 0.1929, 0.6708], ["O", 0.6264, 0.7414, 0.7303], ["O", 0.4083, 0.5846, 0.8397], ["Al", 0.8615, 0.2135, 0.7399], ["O", 0.9533, 0.0452, 0.7998], ["O", 0.3652, 0.9011, 0.7162], ["N", 0.6685, 0.9882, 0.6847], ["O", 0.2834, 0.2951, 0.7445], ["O", 0.3555, 0.1806, 0.9646], ["Y", 0.2858, 0.9136, 0.8124], ["Al", 0.8209, 0.5183, 0.6519], ["Y", 0.979, 0.8377, 0.6684], ["O", 0.2973, 0.6394, 0.6377], ["O", 0.3441, 0.4493, 0.9075], ["O", 0.8676, 0.1842, 0.9604], ["O", 0.8334, 0.8855, 0.6889], ["Al", 0.5204, 0.195, 0.8524], ["O", 0.2028, 0.9345, 0.7678], ["Al", 0.5753, 0.7114, 0.825], ["O", 0.2903, 0.8266, 0.9123], ["Y", 0.9514, 0.5409, 0.7107], ["Y", 0.3198, 0.6778, 0.7106], ["O", 0.9693, 0.9904, 0.639], ["Y", 0.8288, 0.8364, 0.9411], ["Al", 0.3271, 0.4706, 0.9459], ["O", 0.7711, 0.2101, 0.892], ["O", 0.1636, 0.0407, 0.8966], ["O", 0.1811, 0.3528, 0.637], ["O", 0.0115, 0.8051, 0.8091], ["Al", 0.5037, 0.3293, 0.9515], ["O", 0.0206, 0.6613, 0.751], ["N", 0.8156, 0.5056, 0.7925], ["Al", 0.4832, 0.3282, 0.6555], ["O", 0.1987, 0.2663, 0.8623], ["O", 0.8809, 0.502, 0.9055], ["Al", 0.0188, 0.192, 0.9445], ["O", 0.4873, 0.9649, 0.6425], ["Y", 0.668, 0.5815, 0.7708], ["Al", 0.2578, 0.1401, 0.8668], ["O", 0.4006, 0.8688, 0.7761], ["N", 0.2482, 0.5627, 0.7528], ["O", 0.1712, 0.8642, 0.9605], ["N", 0.4911, 0.1654, 0.7533], ["O", 0.5193, 0.695, 0.788], ["O", 0.6501, 0.8266, 0.9605], ["N", 0.7858, 0.3024, 0.719], ["Al", 0.2671, 0.6236, 0.8435], ["O", 0.4727, 0.1069, 0.8195]]}, "definitions": "The barrier for holes is the channel's valence edge less the insulator's, and that for electrons is the insulator's conduction edge less the channel's. By our own rule, the glass's valence edge passes over one filled level for every 20 anions, which in oxides usually puts it 0.2 to 0.7 eV under the highest, and with nitrogen can put it further. Its conduction edge passes over up to as many empty levels that are spread over fewer than ten atoms.", "run_times": ["r²SCAN and HSE06 on the channel's crystal (4 atoms): 11 s on 16 vCPUs (Intel Xeon).", "melt, quench and vibrations of the glass with PET-MAD, 6 runs (114 atoms): 3,074 to 3,183 s each on 4 vCPUs (AMD EPYC).", "r²SCAN relaxation of the glass in the DFT code, 6 runs (114 atoms): 112 to 227 s each on 16 vCPUs (AMD EPYC).", "levels of the glass in the DFT code, once with HSE06 and twice with dielectric-dependent PBE0, 6 runs (114 atoms): 201 to 405 s each on 16 vCPUs (AMD EPYC, Intel Xeon).", "melt and quench of the insulator on the channel with PET-MAD, 10 runs (298 atoms): 1,437 to 3,565 s each on 16 vCPUs (AMD EPYC).", "r²SCAN relaxation of the stack in the DFT code, 10 runs (388 atoms): 409 to 1,476 s each on 16 vCPUs (AMD EPYC, Intel Xeon)."]}